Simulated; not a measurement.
{"formula": "BaAg2Al3", "space_group": "P6/mmm", "property": "electric field gradients and quadrupole couplings", "method": {"name": "r²SCAN", "program": "dft", "known_error": "In our tests on 74 crystals, 83 quadrupole couplings of various elements lay typically 10% from the measured ones, and within 25% four times in five, though small ones can be far off."}, "notes": ["The gradients are for atoms at rest. Vzz is the tensor's principal value of largest size. A coupling is the size of eQVzz/h, for the isotope's tabulated quadrupole moment Q (Stone, IAEA, INDC(NDS)-0833, 2021)."], "caution": "Some of these results are doubtful; see the notes after them.", "structure": {"cell": {"a": 5.779, "c": 4.458}, "sites": [["Ba", "1a", 0, 0, 0], ["Ag", "2c", "1/3", "2/3", 0], ["Al", "3g", 0.5, 0, 0.5]], "relaxed_in": "r²SCAN", "starting_structure": "a calculated one from the Alexandria database"}, "values": {"sites": {"Ba": {"Vzz_1e21_V_per_m2": 5.45, "asymmetry": 0.0, "isotope": "137Ba", "quadrupole_coupling_size_MHz": 31.1, "highest_NQR_line_MHz": 15.6}, "Ag": {"Vzz_1e21_V_per_m2": -6.13, "asymmetry": 0.0}, "Al": {"Vzz_1e21_V_per_m2": 0.77, "asymmetry": 0.86, "Vzz_axis": "at right angles to c", "isotope": "27Al", "quadrupole_coupling_size_MHz": 2.75, "highest_NQR_line_MHz": 0.743}}}, "ground_state": {"method": "r²SCAN", "program": "dft", "energy_above_hull_meV_per_atom": 31, "magnetic_order": "none"}, "notes_on_the_results": {"notes": ["By Löwdin's projections, Al's p orbital along the axis of Vzz holds 0.70 electrons, and the two across it 0.84 each on average. These counts move charge from anions to cations, so they compare only between sites with like neighbours, and to about 0.03 electron. In our tests an imbalance of under 0.2 electron followed the gradient poorly.", "At Ba and Ag, a coarser mesh of k-points may change the gradient by up to a quarter, or by 0.04 × 10²¹ V/m² where it is small.", "Where the asymmetry is near 1, Vzz's sign and axis say little."]}, "run_times": {"this_property": ["r²SCAN single point with electric field gradients, 2 runs (6 atoms): 12 s (1,694 k-points) and 20 s (3,528 k-points) on 4 vCPUs (AMD EPYC).", "r²SCAN single point (6 atoms, 891 k-points): 6 s on 4 vCPUs (AMD EPYC).", "Together these used 2.5 vCPU-minutes."]}}